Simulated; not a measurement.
{"formula": "CoSiO3", "space_group": "Pbca", "property": "Bader charges", "method": {"name": "r²SCAN+U (U = 2.3 eV on Co), with Bader's analysis of the density", "program": "our DFT code", "known_error": "In our tests on over 100 crystals, our DFT code's and VASP's mean charges of an element differed by 0.01 e in the median, and by about 0.3 e at most, in perchlorates, where our DFT code's match a calculation with all the electrons."}, "notes": ["Sites are numbered by element in the order of the structure's list, and are given only where an element's atoms differ by 0.05 e or more.", "A Bader charge is not an oxidation state: in a salt it's usually smaller, and in an alloy it also counts how the atoms share the space.", "Our own script averages the atoms' charges, and gives any maximum of the density on a bond between two like atoms of a non-metal or metalloid to those atoms.", "The remaining notes are on the crystal's structure and ground state.", "The measured crystal that matches it was made under high pressure, and may be only metastable at normal pressure.", "In our tests on oxides, the gap in r²SCAN with a U missed measured ones by 0.5 eV on average, and was about as often too wide as too narrow.", "r²SCAN+U can choose the wrong magnetic order, or give one to a crystal that really has none."], "structure": {"cell": {"a": 5.207, "b": 18.344, "c": 8.915}, "sites": [["Co", "8c", 0.13, 0.1238, 0.1546], ["Co", "8c", 0.1393, 0.1233, 0.5122], ["Si", "8c", 0.0513, 0.728, 0.6596], ["Si", "8c", 0.2063, 0.0273, 0.8357], ["O", "8c", 0.0368, 0.684, 0.1619], ["O", "8c", 0.0555, 0.6909, 0.4971], ["O", "8c", 0.0955, 0.5525, 0.6981], ["O", "8c", 0.1758, 0.1965, 0.7304], ["O", "8c", 0.1902, 0.5679, 0.9827], ["O", "8c", 0.2071, 0.5613, 0.3401]], "relaxed_in": "r²SCAN+U (U = 2.3 eV on Co)", "starting_structure": "a measured one from the Crystallography Open Database"}, "values": {"mean_charges_e": {"Co": 1.44, "Si": 3.32, "O": -1.59}, "charges_of_unlike_sites_e": {"O1": -1.54, "O2": -1.55, "O3": -1.68, "O4": -1.68, "O5": -1.54, "O6": -1.54}, "mean_basin_volumes_Å3": {"Co": 9.5, "Si": 2.8, "O": 13.6}}, "ground_state": {"method": "r²SCAN+U", "program": "our DFT code", "energy_above_hull_meV_per_atom": 6, "magnetic_order": "antiferromagnetic"}, "run_times": {"this_property": ["Our DFT code, r²SCAN+U single point with Bader charges (80 atoms, 48 k-points, spin-polarised): 11 min on 16 vCPUs (AMD EPYC)."]}}